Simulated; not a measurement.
{"formula": "Ni2GaAl", "space_group": "Fm-3m", "property": "plasma frequency and Fermi velocity", "method": {"name": "r²SCAN", "program": "The DFT code and BoltzTraP2 26.3.1", "known_error": "In our tests on 28 metals, its plasma frequencies missed the measured ones by 13% in the median and were mostly too high, most of all in the magnets Fe and FeSn, at 1.7 and 2.6 times the measured."}, "notes": ["BoltzTraP2 interpolated the bands from 145 irreducible k-points. The sums over the Fermi surface are at 300 K, without spin–orbit coupling. The plasma frequency is Drude's, unscreened. All electrons are taken to have one mean free path λ, which isn't calculated. Correlations that make electrons heavier are left out."], "values": {"plasma_frequency_eV": 7.32, "rms_fermi_velocity_1e5_m_per_s": 7.77, "resistivity_times_mean_free_path_1e-16_ohm_m2": 7.25}, "structure": {"cell": {"a": 5.737}, "sites": [["Ni", "8c", 0.25, 0.25, 0.25], ["Ga", "4a", 0, 0, 0], ["Al", "4b", 0.5, 0.5, 0.5]], "relaxed_in": "r²SCAN", "starting_structure": "a calculated one from the Open Quantum Materials Database"}, "ground_state": {"method": "r²SCAN", "program": "dft", "energy_above_hull_meV_per_atom": 18, "magnetic_order": "none"}, "notes_on_the_results": {"notes": ["On their own k-mesh, these sums have 0.40 states per eV and atom at the Fermi level."]}, "run_times": {"this_property": ["r²SCAN single point with band energies, 3 runs (4 atoms, 1,024 k-points): from 5 s (bands at 72 k-points) to 10 s (bands at 320 k-points) on 4 vCPUs (AMD EPYC), summing to 21 s.", "BoltzTraP2, band interpolation and Boltzmann transport, 2 runs (4 atoms, 3 bands): 9 s (72 irreducible k-points) and 12 s (145 irreducible k-points) on 4 vCPUs (AMD EPYC).", "Together these used 2.8 vCPU-minutes."]}}